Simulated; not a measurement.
{"formula": "BaCa2ZnSe4", "space_group": "Cmcm", "property": "Bader charges", "method": {"name": "r²SCAN+rVV10, with Bader's analysis of the density", "program": "our DFT code", "known_error": "In our tests on over 100 crystals, our DFT code's and VASP's mean charges of an element differed by 0.01 e in the median, and by about 0.3 e at most, in perchlorates, where our DFT code's match a calculation with all the electrons."}, "notes": ["Sites are numbered by element in the order of the structure's list, and are given only where an element's atoms differ by 0.05 e or more.", "A Bader charge is not an oxidation state: in a salt it's usually smaller, and in an alloy it also counts how the atoms share the space.", "Our own script averages the atoms' charges, and gives any maximum of the density on a bond between two like atoms of a non-metal or metalloid to those atoms.", "The remaining notes are on the crystal's structure and ground state.", "The gap in r²SCAN+rVV10 is typically 20 to 30% too narrow, by our tests."], "values": {"mean_charges_e": {"Ba": 1.47, "Ca": 1.5, "Zn": 0.76, "Se": -1.31}, "charges_of_unlike_sites_e": {"Se1": -1.47, "Se2": -1.18, "Se3": -1.29}, "mean_basin_volumes_Å3": {"Ba": 27.6, "Ca": 13.8, "Zn": 13.9, "Se": 36.6}}, "structure": {"cell": {"a": 4.196, "b": 14.193, "c": 14.485}, "sites": [["Ba", "4c", 0, 0.1139, 0.25], ["Ca", "8f", 0, 0.3706, 0.0529], ["Zn", "4c", 0, 0.8395, 0.25], ["Se", "4a", 0, 0, 0], ["Se", "4c", 0, 0.4365, 0.25], ["Se", "8f", 0, 0.265, 0.6184]], "relaxed_in": "r²SCAN+rVV10", "starting_structure": "a calculated one from the Alexandria database"}, "ground_state": {"method": "r²SCAN+rVV10", "program": "our DFT code", "energy_above_hull_meV_per_atom": 35, "magnetic_order": "none"}, "run_times": {"this_property": ["Our DFT code, r²SCAN+rVV10 single point with Bader charges (16 atoms, 96 k-points): 16 s on 16 vCPUs (AMD EPYC)."]}}